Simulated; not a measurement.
{"formula": "Cr2As", "space_group": "P-62m", "property": "dilute substitutional solute", "of": {"solute": "Fe"}, "method": {"name": "r²SCAN supercell, relaxed in a fixed cell and corrected for its strain", "program": "dft", "known_error": "In pure non-magnetic metals, plain r²SCAN missed 22 measured heats of solution by 0.13 eV on average and up to 0.5, 32 changes of volume by 0.6 Å³ and up to 3.8, with transition metals' the worst, and 18 bindings with a vacancy by 0.07 eV and up to 0.2, and all three heats at saturation were 0.3 to 0.7 eV too high; no compound was checked; no magnet was checked in this functional."}, "notes": ["One atom of Fe took the place of one of Cr or As in a ferrimagnetic supercell of 54 atoms that repeats every 9.9 Å, and the atoms were relaxed in the fixed cell. Each of four unlike sites was calculated.", "An element's sites are numbered in the order in which the structure lists them.", "The remaining notes are on the crystal's structure and ground state.", "A real form can lie above another if it is made at high pressure or temperature. DFT can also misrank two forms, as r²SCAN puts rutile above anatase, and hcp Co above bcc.", "r²SCAN puts the magnetic metals Cr, Fe and Co too low in energy beside many of their compounds, so one that has been made can seem unstable, most of all where that element is among its competing phases.", "r²SCAN can give a metal moments that are too large, or that the real one lacks, and can choose the wrong order.", "r²SCAN's large moments on Cr made several metals' volumes over 5% too large in our tests."], "caution": "The crystal's structure or ground state is in some doubt; see the notes after the results.", "structure": {"cell": {"a": 6.504, "c": 3.744}, "sites": [["Cr", "3f", 0.4007, 0, 0], ["Cr", "3g", 0.7495, 0, 0.5], ["As", "1a", 0, 0, 0], ["As", "2d", "1/3", "2/3", 0.5]], "relaxed_in": "r²SCAN", "starting_structure": "a calculated one from the Materials Project"}, "values": {"replaces": "Cr", "site": ["Cr", "3g", 0.7495, 0, 0.5], "heat_of_solution_from_its_element_eV": 0.32, "chemical_potential_of_the_replaced_atom_for_that_heat_from_its_element_eV": 0.0, "heat_of_solution_at_saturation_eV": 0.32, "change_of_volume_Å3_per_solute_atom": -1.2, "solute_moment_μB": -2.5}, "ground_state": {"method": "r²SCAN", "program": "dft", "energy_above_hull_meV_per_atom": 89, "magnetic_order": "ferrimagnetic"}, "notes_on_the_results": {"notes": ["Its heat of solution on Cr2 is 0.32 eV, counted from ferromagnetic bcc Fe (space group Im-3m). By these energies the host lies above a mixture of other phases, and so can't grow in equilibrium. The conditions that those would set stand in for its growth, with a chemical potential, counted from the element at 0 K, of 0.00 eV for Cr. The heat would be 0.72 eV on Cr1, 1.49 eV on As1 and 1.83 eV on As2. None of the compounds of Fe that were calculated would form first in that growth, so the heat at saturation is the same. The higher the heat at saturation, the less dissolves. The host lies 89 meV per atom above its competing phases of other formulas, and is taken as level with them for the chemical potentials, which is a convention: setting them by the host and some of those phases could move a heat by many times that much. r²SCAN puts the magnetic metal Fe too low in energy beside many of its compounds, so a heat that is counted from it may be some tenths of an eV too high, above all where the solute loses its moment.", "With the Fe on Cr2, relaxing moves the nearest atoms: 4 As by 0.06 Å inwards; 8 Cr by under 0.01 Å on average. The Fe ends 0.02 Å off the site, and as nearest neighbours has 4 As at 2.43 Å and 8 Cr at 2.80 to 2.98 Å. By the cell's stress and the host's bulk modulus, each atom of Fe would shrink the crystal by 1.2 Å³, or 8% of a mean atom's volume. The Fe has a moment of 2.52 μB, against the host's. It changes the crystal's net moment by −0.26 μB.", "On Cr1 the Fe would change the volume by −2.4 Å³, has a moment of 2.96 μB along the host's, and has 5 As at 2.50 to 2.69 Å and 6 Cr at 2.86 to 3.03 Å. On As1 it would change the volume by −3.6 Å³, has a moment of 2.71 μB along the host's, and has 9 Cr at 2.38 to 2.65 Å. On As2 it would change the volume by −2.2 Å³, has a moment of 2.46 μB along the host's, and has 9 Cr at 2.32 to 2.69 Å.", "No site between the atoms was calculated. Each cell was relaxed again after the Fe had been pushed 0.3 Å off its place, so that no symmetry could hold it. That gained no more than 0.02 eV. A lower form may still have been missed. Zero-point motion and the entropy of vibrations are left out.", "The remaining notes are on the crystal's structure and ground state.", "Another structure of this formula, a measured one (COD 9008330) in space group P4/nmm, lies 16 meV per atom below the crystal."]}, "run_times": {"this_property": ["Choice of a supercell: 3 s on 16 vCPUs (AMD EPYC).", "r²SCAN single point, 15 runs (spin-polarised): from 43 s (9 atoms, 1,050 k-points) to 11 min (54 atoms, 175 k-points) on 16 vCPUs, summing to 45 min.", "r²SCAN relaxation in a fixed cell, 12 runs (54 atoms, 3×3×3 k-mesh, spin-polarised): from 2.5 min (5 steps) to 12 min (8 steps) on 16 vCPUs, summing to 59 min.", "Together these used 28 vCPU-hours.", "Its runs, timed or not, include those on the perfect crystal, but not any shared ones behind its elements' energies and its competing phases."]}}